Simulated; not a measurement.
{"formula": "CaCo2Ga2", "space_group": "I4/mmm", "property": "relaxed structure and formation energy", "method": {"name": "r²SCAN", "program": "dft", "known_error": "On magnetic metals in our tests, it missed measured formation enthalpies by 0.08 eV per atom and volumes by 2% on average. Its competing phases and elements may have used any of our builds. Put on one zero, their energies agreed within 0.13 meV per atom in nine of ten, but about one magnetic run in fifty ended in another state."}, "notes": ["A learned potential took the relaxation's first steps, and DFT finished it. No distortion of lower symmetry was looked for, except any that an order of spins or orbitals brings, so the crystal may be unstable against one.", "The hull is built from a list of measured and predicted phases of these elements, in the same method. Most of those were relaxed by a learned potential and then loosely by DFT, which in a few left the potential's cell as it was.", "In our tests the cohesive energies of 22 transition metals missed by 0.4 eV per atom on average, and a compound carries its elements' errors in proportion.", "The states at the Fermi level are averaged over about 0.1 eV.", "The formation energy is relative to fcc Ca, ferromagnetic fcc Co (lower in r²SCAN than its usual form) and α-Ga.", "Our list of phases has no other structure of this formula, so none was compared.", "r²SCAN puts the magnetic metals Cr, Fe and Co too low in energy beside many of their compounds, so one that has been made can seem unstable, most of all where that element is among its competing phases. In our tests, the formation energies of CoSb, Co₂P, Zr₂Co, HfCo₂, FeGe, FeSi and Cr₃Si lay about 0.1 to 0.2 eV per atom above measured ones, but those of Pt's alloys with Cr or Fe (CrPt₃, FePt, FePt₃ and Fe₃Pt) lay about as far below.", "r²SCAN can give a metal moments that are too large, or that the real one lacks, and can choose the wrong order."], "structure": {"cell": {"a": 4.134, "c": 9.813}, "sites": [["Ca", "2a", 0, 0, 0], ["Co", "4d", 0, 0.5, 0.25], ["Ga", "4e", 0, 0, 0.3623]], "relaxed_in": "r²SCAN", "before_relaxation": {"source": "a calculated one from the Alexandria database", "space_group": "I4/mmm", "cell": {"a": 4.111, "c": 9.963}, "sites": [["Ca", "2a", 0, 0, 0], ["Co", "4d", 0, 0.5, 0.25], ["Ga", "4e", 0, 0, 0.3647]]}}, "values": {"formation_energy_eV_per_atom": -0.194, "energy_above_hull_meV_per_atom": 166, "cohesive_energy_eV_per_atom": 3.64, "band_gap_eV": 0.0, "states_at_fermi_level_per_eV_per_atom": 0.25, "unenhanced_sommerfeld_coefficient_mJ_per_K2_per_mol_of_atoms": 0.58, "density_g_per_cm3": 5.89, "volume_Å3_per_atom": 16.77, "magnetic_order": "antiferromagnetic", "kind_of_order_is_decided_in_this_method": true, "net_moment_μB_per_formula_unit": 0.0, "dimensions_of_bonding": 3, "is_polar": false, "nearest_neighbours_Å": {"Co–Ga": 2.34, "Ca–Co": 3.21}, "neighbours": {"Ca": "8 Co at 3.21 Å and 8 Ga at 3.22 Å", "Co": "4 Ga at 2.34 Å, 4 Co at 2.92 Å and 4 Ca at 3.21 Å", "Ga": "4 Co at 2.34 Å, 1 Ga at 2.70 Å and 4 Ca at 3.22 Å"}, "lowest_mixture_of_other_formulas": [{"formula": "CaGa2", "space_group": "P6_3/mmc", "share_of_atoms": 0.6, "formation_energy_eV_per_atom": -0.601, "structure_is_from": "the Materials Project"}, {"formula": "Co", "share_of_atoms": 0.4}], "energy_above_that_mixture_meV_per_atom": 166}, "notes_on_the_results": {"notes": ["It has no gap, as the valence and conduction bands overlap, by at least 0.35 eV."]}, "run_times": {"relaxation_and_ground_state": ["The learned potential PET-OMat, first guess at the structure, which DFT may not use (5 atoms): 12 s on 4 vCPUs (Intel Xeon).", "r²SCAN single point, 14 runs: from 6 s (5 atoms, 392 k-points, light settings) to 31 s (5 atoms, 1,152 k-points, spin-polarised) on 4 vCPUs (Intel Xeon), summing to 2.8 min.", "r²SCAN single point, 3 runs (10 atoms, spin-polarised): from 6 s (256 k-points, light settings) to 10 s (576 k-points) on 16 vCPUs (AMD EPYC), summing to 23 s.", "r²SCAN relaxation, 5 runs (5 atoms, 512 k-points, spin-polarised): from 18 s to 47 s (both of those: 5 steps) on 4 vCPUs (Intel Xeon), summing to 2.8 min.", "r²SCAN relaxation (10 atoms, 240 k-points, spin-polarised, 6 steps): 13 s on 16 vCPUs (AMD EPYC).", "r²SCAN single point with band energies, 2 runs (5 atoms, 1,152 k-points, spin-polarised): 13 s (bands at 748 k-points) and 16 s (bands at 284 k-points) on 16 vCPUs (AMD EPYC).", "r²SCAN single point with band energies (5 atoms, 1,152 k-points, bands at 23 k-points, spin-polarised): 28 s on 4 vCPUs (Intel Xeon).", "Together these used 43 vCPU-minutes."]}}